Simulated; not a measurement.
{"molecule": "Mo(MeCp)(CO)(NO)", "what": "The cross section and rate for the ionisation of carbonyl(methylcyclopentadienyl)(nitrosyl)molybdenum by electrons, with its polarisability, in the gas", "formula": "C7H7MoNO2", "ligands": {"MeCp": "methylcyclopentadienyl", "CO": "carbonyl", "NO": "nitrosyl"}, "about": "Each species is calculated as one molecule in vacuum, in its lowest form found. Molecules are chosen to fill series, and some have never been made.", "series": ["The ions of Mo(CO)(NO)X, in the gas", "The ions of Mo(MeCp)(CO)ₙ(NO), in the gas"], "method": {"structure": "The lowest form found of the neutral, a singlet, from starts that the learned potential OrbMol-v2 proposed. It was relaxed in ωB97X-D3(BJ), in PySCF.", "cross_section": "The binary-encounter-Bethe (BEB) model of Kim and Rudd (Phys. Rev. A 50, 3954), a formula with no fitted constant, on the binding and kinetic energies of Hartree–Fock orbitals from PySCF 2.15.1. Those are in def2-TZVP. The level with the largest share (65%) of the orbital that ωB97X-D3(BJ)'s ion lacks is moved to ωB97M-V's vertical ionisation energy, as is any that lies above that, and the others keep Hartree–Fock's energies, which are often too deep. The rates depend strongly on those levels, so they're rougher than the peak. It's the total over all the ions that a collision gives, but leaves out excitation followed by autoionisation. Orbitals of like energies are listed together. Atoms beyond Ne have that basis uncontracted, and SBKJC core potentials, after Huo and Kim (Chem. Phys. Lett. 319, 576). Ionisation from those cores is left out.", "on_G₀W₀'s_levels": "The same sum, on ωB97X-D3(BJ)'s orbitals in that basis, with their binding energies from PySCF's G₀W₀ (density-fitted, by analytic continuation), and with no level moved. Each estimates a band of the photoelectron spectrum, without spin–orbit coupling, though beyond about 20 eV a real band often breaks up into satellites. Levels that DFT puts deeper than 40 eV only keep DFT's energies, and are marked so. A level's make-up is Löwdin's, in the free atoms' orbitals.", "dipole_and_polarisability": "ωB97M-V without its VV10 term, in PySCF, with all electrons in x2c-TZVPPall and diffuse functions. The polarisability is the electronic part alone, from the dipole in small static fields."}, "checks_against_measurements": ["On 1 measured peak cross section of a transition metal's compound, BEB on Hartree–Fock's levels is off by 0.30 Å² (2.0%), but that is too few to judge. BEB on G₀W₀'s levels is off by 9.7%.", "The rates, and the cross sections away from the peak, aren't checked.", "On 23 measured first photoelectron bands of transition metals' compounds (mostly closed shells), G₀W₀ is off by a mean of 0.25 eV (2.6%) and at most 0.7 eV, which passes the limit of 5% that was set beforehand. Their deeper levels aren't checked.", "On 16 measured polarisabilities (of hydrides, halides, three metallocenes and OsO4), ωB97M-V is off by a mean of 0.31 Å³ (3.6%), which passes the limit of 6% that was set beforehand, as do its trends. It had no case like this one, so this counts as unchecked."], "doubts": ["Some of these results are doubtful; see the notes after them."], "vertical_ionisation_energy_eV": {"ωB97M-V": 7.08, "PBE0-D3(BJ)": 7.07, "r²SCAN-D4": 7.06, "B2GP-PLYP-D3(BJ)": 7.98}, "Hartree–Fock_orbitals_[binding_eV,kinetic_eV,electrons]": [[8.2, 45.4, 2, "moved to the ionisation energy"], [8.5, 47.4, 2], [8.7, 51.6, 2], [10.0, 36.4, 2], [10.3, 34.1, 2], [14.0, 34.5, 2], [14.3, 30.1, 2], [14.6, 38.7, 2], [15.5, 35.2, 4], [15.9, 33.6, 2], [16.1, 29.5, 2], [16.5, 50.3, 2], [16.8, 52.0, 2], [17.1, 47.0, 4], [17.6, 50.9, 2], [18.3, 64.5, 2], [19.1, 31.4, 2], [20.3, 33.5, 2], [20.9, 35.2, 2], [21.3, 67.5, 2], [24.7, 67.5, 2], [25.1, 44.6, 2], [26.8, 41.0, 2], [28.2, 38.6, 2], [32.5, 38.8, 2], [40.6, 75.7, 4], [50.6, 49.2, 6], [81.7, 32.6, 2], [306.7, 435.9, 14], [427.4, 602.3, 2], [560.8, 794.5, 4]], "BEB_cross_section_Å²": {"8 eV": 0.215, "10 eV": 1.09, "12 eV": 2.51, "15 eV": 4.53, "20 eV": 8.81, "30 eV": 15.9, "50 eV": 22.0, "70 eV": 23.7, "100 eV": 23.4, "200 eV": 19.0, "500 eV": 11.4, "1000 eV": 6.97}, "its_peak": {"eV": 79, "Å²": 23.8}, "BEB_rate_coefficient_for_Maxwellian_electrons_m³_per_s": {"kT = 2 eV": {"value": 1.3e-15, "with_the_methods'_highest_and_lowest_ionisation_energies": [1e-15, 1.4e-15]}, "kT = 3 eV": {"value": 7.5e-15, "with_the_methods'_highest_and_lowest_ionisation_energies": [6.3e-15, 7.5e-15]}, "kT = 5 eV": {"value": 3.7e-14, "with_the_methods'_highest_and_lowest_ionisation_energies": [3.4e-14, 3.7e-14]}, "kT = 10 eV": {"value": 1.7e-13, "with_the_methods'_highest_and_lowest_ionisation_energies": [1.6e-13, 1.7e-13]}}, "on_G₀W₀'s_levels": {"G₀W₀_levels_[binding_eV,kinetic_eV,electrons,make-up]": [[7.1, 46.0, 2, "62% Mo 4d, 20% C 2p"], [8.0, 53.7, 4, "46% Mo 4d, 32% O 2p"], [9.5, 36.7, 2, "70% C 2p"], [9.8, 35.2, 2, "74% C 2p"], [13.0, 34.2, 4, "72% C 2p"], [13.2, 39.2, 2, "86% C 2p"], [14.0, 36.9, 4, "67% C 2p, 22% H 1s"], [14.4, 39.9, 2, "47% C 2p"], [14.7, 41.8, 2, "46% C 2p, 21% O 2p"], [14.8, 31.3, 2, "61% C 2p, 28% H 1s"], [14.8, 50.9, 6, "55% O 2p, 23% C 2p"], [15.1, 48.8, 2, "42% O 2p, 38% N 2p"], [15.8, 63.6, 2, "41% O 2p, 20% N 2p"], [17.2, 33.1, 2, "59% C 2p, 21% H 1s"], [17.9, 59.5, 2, "37% O 2p, 21% C 2s"], [18.1, 40.2, 2, "41% C 2p"], [18.5, 35.9, 2, "51% C 2p, 24% C 2s"], [20.6, 73.4, 2, "35% N 2s, 22% O 2s"], [21.8, 40.8, 2, "43% C 2s, 28% C 2p"], [22.9, 41.9, 2, "54% C 2s, 30% C 2p"], [24.2, 39.3, 2, "57% C 2s, 24% C 2p"], [27.4, 39.4, 2, "63% C 2s, 23% C 2p"], [33.5, 78.1, 2, "58% O 2s"], [34.3, 75.7, 2, "47% O 2s, 26% N 2s"], [45.0, 49.3, 6, "96% Mo 4p", "DFT's"], [71.9, 32.9, 2, "94% Mo 4s", "DFT's"], [280.6, 435.4, 14, "99% C 1s", "DFT's"], [395.5, 601.4, 2, "100% N 1s", "DFT's"], [524.2, 793.7, 4, "100% O 1s", "DFT's"]], "BEB_cross_section_Å²": {"8 eV": 0.218, "10 eV": 1.4, "12 eV": 2.96, "15 eV": 5.5, "20 eV": 11.1, "30 eV": 19.3, "50 eV": 25.9, "70 eV": 27.5, "100 eV": 26.9, "200 eV": 21.6, "500 eV": 12.9, "1000 eV": 7.84}, "its_peak": {"eV": 76, "Å²": 27.5}, "BEB_rate_coefficient_for_Maxwellian_electrons_m³_per_s": {"kT = 2 eV": 1.6e-15, "kT = 3 eV": 9.2e-15, "kT = 5 eV": 4.6e-14, "kT = 10 eV": 2.1e-13}, "agreement": "Its first level, at 7.11 eV, is within 1% of ωB97M-V's vertical ionisation energy. Its peak is 16% above that on Hartree–Fock's levels, and its rate at kT = 3 eV is 23% above theirs."}, "in_ωB97M-V": {"dipole_moment_D": 3.95, "mean_polarisability_Å³": 20.2}, "atoms_in_ωB97X-D3(BJ)_Å": "Mo 0.000 0.000 0.000; C 1.276 1.389 -1.407; C 1.252 1.891 -0.062; C 2.445 2.108 0.823; C -0.102 2.233 0.251; C -0.909 1.956 -0.911; C -0.053 1.432 -1.909; H 2.163 1.068 -1.952; H 2.885 3.100 0.632; H 2.160 2.056 1.884; H 3.218 1.348 0.643; H -0.441 2.708 1.170; H -1.980 2.135 -1.008; H -0.367 1.089 -2.897; C -1.424 -0.244 1.342; O -2.209 -0.246 2.185; N 1.194 -0.813 1.028; O 2.062 -1.187 1.726", "notes_on_the_results": {"doubts": ["The double hybrid lies 0.90 eV outside the other functionals' range for the vertical ionisation energy. Either side may be wrong, as where one determinant describes a species badly.", "In the reference determinant of B2GP-PLYP-D3(BJ), Mo(MeCp)(CO)(NO)⁺ at the neutral's structure is a mixture of spins (⟨S²⟩ is 1.54, against 0.75 for a pure doublet), which makes B2GP-PLYP-D3(BJ) less sure."]}, "run_times": ["ωB97X-D3(BJ) relaxations of a neutral species, with its vibrations, and its single points in four functionals and with spin–orbit coupling, and its ions at that structure, its Hartree–Fock orbitals and its dipole in small fields, in PySCF (18 atoms): 1,798 s on 16 vCPUs (AMD EPYC).", "ωB97X-D3(BJ) single points of a neutral and its cation, with the neutral's Hartree–Fock orbitals and G0W0 levels, in PySCF (18 atoms): 179 s on 16 vCPUs (Intel Xeon)."]}